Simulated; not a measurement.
{"formula": "Mn5V(PO4)6", "space_group": "P1", "property": "Bader charges", "method": {"name": "r²SCAN+U (U = 1.7 eV on Mn and 1 eV on V), with Bader's analysis of the density", "program": "our DFT code", "known_error": "In our tests on over 100 crystals, our DFT code's and VASP's mean charges of an element differed by 0.01 e in the median, and by about 0.3 e at most, in perchlorates, where our DFT code's match a calculation with all the electrons."}, "notes": ["Sites are numbered by element in the order of the structure's list, and are given only where an element's atoms differ by 0.05 e or more.", "A Bader charge is not an oxidation state: in a salt it's usually smaller, and in an alloy it also counts how the atoms share the space.", "Our own script averages the atoms' charges, and gives any maximum of the density on a bond between two like atoms of a non-metal or metalloid to those atoms.", "The remaining notes are on the crystal's structure and ground state.", "In our tests on oxides, the gap in r²SCAN with a U missed measured ones by 0.5 eV on average, and was about as often too wide as too narrow.", "r²SCAN+U can choose the wrong magnetic order, or give one to a crystal that really has none.", "With a U, an order of the d orbitals can distort a crystal far more than it really does."], "caution": "The crystal's structure or ground state is in some doubt; see the notes after the results.", "structure": {"cell": {"a": 8.344, "b": 8.432, "c": 8.528, "alpha": 60.42, "beta": 61.22, "gamma": 89.98}, "sites": [["Mn", "1a", 0, 0, 0], ["Mn", "1a", 0.0672, 0.3502, 0.2964], ["Mn", "1a", 0.499, 0.4976, 0.007], ["Mn", "1a", 0.5671, 0.8534, 0.2906], ["Mn", "1a", 0.6382, 0.2082, 0.5865], ["V", "1a", 0.1356, 0.7133, 0.58], ["P", "1a", 0.3169, 0.8088, 0.0894], ["P", "1a", 0.3201, 0.3941, 0.7932], ["P", "1a", 0.3241, 0.1108, 0.4925], ["P", "1a", 0.8039, 0.8875, 0.515], ["P", "1a", 0.8161, 0.3139, 0.7968], ["P", "1a", 0.8294, 0.6107, 0.0716], ["O", "1a", 0.0038, 0.6839, 0.8446], ["O", "1a", 0.131, 0.8409, 0.1078], ["O", "1a", 0.1379, 0.2308, 0.9246], ["O", "1a", 0.1414, 0.0678, 0.6919], ["O", "1a", 0.3082, 0.6114, 0.1139], ["O", "1a", 0.3138, 0.4157, 0.9671], ["O", "1a", 0.3167, 0.7757, 0.2864], ["O", "1a", 0.3184, 0.2772, 0.3], ["O", "1a", 0.3214, 0.5897, 0.6274], ["O", "1a", 0.3301, 0.9416, 0.4635], ["O", "1a", 0.4981, 0.9658, 0.891], ["O", "1a", 0.5032, 0.3656, 0.6585], ["O", "1a", 0.5087, 0.1601, 0.4757], ["O", "1a", 0.6319, 0.3514, 0.9176], ["O", "1a", 0.6317, 0.7289, 0.7382], ["O", "1a", 0.6396, 0.5404, 0.1043], ["O", "1a", 0.7768, 0.9009, 0.3459], ["O", "1a", 0.8049, 0.1201, 0.9724], ["O", "1a", 0.8085, 0.7777, 0.102], ["O", "1a", 0.8267, 0.083, 0.4896], ["O", "1a", 0.8318, 0.3031, 0.6147], ["O", "1a", 0.8608, 0.4529, 0.235], ["O", "1a", 0.9958, 0.8506, 0.4787], ["O", "1a", 0.9972, 0.4723, 0.6831]], "relaxed_in": "r²SCAN+U (U = 1.7 eV on Mn and 1 eV on V)", "starting_structure": "a calculated one from the Materials Project"}, "values": {"mean_charges_e": {"Mn": 1.88, "V": 2.33, "P": 3.9, "O": -1.46}, "charges_of_unlike_sites_e": {"Mn1": 1.99, "Mn2": 1.64, "Mn3": 2.14, "Mn4": 1.64, "Mn5": 1.98, "O1": -1.42, "O2": -1.47, "O3": -1.47, "O4": -1.52, "O5": -1.42, "O6": -1.42, "O7": -1.47, "O8": -1.42, "O9": -1.47, "O10": -1.47, "O11": -1.54, "O12": -1.47, "O13": -1.48, "O14": -1.43, "O15": -1.43, "O16": -1.42, "O17": -1.54, "O18": -1.47, "O19": -1.47, "O20": -1.47, "O21": -1.48, "O22": -1.54, "O23": -1.41, "O24": -1.44}, "mean_basin_volumes_Å3": {"Mn": 9.1, "V": 6.7, "P": 2.8, "O": 15.1}}, "ground_state": {"method": "r²SCAN+U", "program": "our DFT code", "energy_above_hull_meV_per_atom": 41, "magnetic_order": "ferrimagnetic"}, "notes_on_the_results": {"notes": ["The remaining notes are on the crystal's structure and ground state.", "The crystal's relaxation began in space group R3 with 36 atoms in the primitive cell, and didn't keep that symmetry."]}, "run_times": {"this_property": ["Our DFT code, r²SCAN+U single point with Bader charges (36 atoms, 5×5×5 k-mesh, spin-polarised): 7.9 min on 16 vCPUs (Intel Xeon)."]}}